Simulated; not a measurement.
{"material": "amorphous Si₀.₈Al₀.₂O₁.₉ on 4H-SiC", "family": "amorphous insulators on GaN and silicon carbide", "design": {"channel": "4H-SiC", "host": "Si", "guest": "Al", "share": 0.2, "nitrogen": 0}, "what": "one periodic stack of amorphous Si₀.₈Al₀.₂O₁.₉ and 4H-SiC(0001), with two interfaces", "formula": "Al8C120H24O88Si152", "method": "Quenched from the melt with the learned potential PET-MAD, and partly relaxed in r²SCAN with the channel's inner planes held. The barriers use this stack's line-up, HSE06 edges for the channel, and dielectric-dependent PBE0 edges for the vibrating glass. The channel is two mirrored halves, whose backs are capped with hydrogen and face each other across a gap.", "check_against_measurements": {"summary": "Barriers for holes were compared with 18 photoemission values from three groups, mostly of simple oxides on GaN. A change of insulator within one group's values was 0.63 eV off, against 1.03 eV for predicting no change, but among the metal oxides alone it was hardly better than predicting no change. Barriers for electrons failed the same check (1.6 eV off, no better than no change), and oxynitrides, the interface's own dipole and the other properties are unchecked.", "properties": {"barrier for holes": {"bar": "missed, with an error in a change of 0.63 eV, where 0.5 was allowed and predicting no change gives 1.03", "least_change_taken_as_resolved": "0.65 eV"}}, "failed": {"barrier for electrons": "an error in a change of 1.63 eV, against a bar of 0.50 and 1.60 for predicting no change"}}, "known_limit": "Against 12 measured cases on GaN and SiC, ten of this method's conduction edges were within about 0.8 eV, as often high as low. MgO's was about 3 eV too low, and that of an oxide of Al and Ti 1.5 eV too high. So a change in the barrier for electrons between insulators was no better than predicting none.", "caveats": ["By our own rule, a cell is partly crystallised if its cations' strongest Bragg peak is over half a perfect crystal's. Glassy ones have 0.15 to 0.4 of it, and some lie between.", "The hybrid's gaps of these glasses can miss those of real films by about 2 eV either way. Silica's is 9.9 eV against a measured 8.9 (Afanas'ev and Stesmans, 2000), and MgO's barriers on GaN are 2.3 eV for holes and 0.1 for electrons, against a measured 1.2 and 2.8 (Supardan and colleagues, 2019)."], "against_photoemission": "This very pair wasn't compared. In the check's SiO₂ on 4H-SiC, the insulator's conduction edge over the channel's valence edge is 0.13 eV above one group's measured value, and the barrier for holes is 0.88 eV above one group's measured value. This design may miss by another amount.", "quench_ps": 13.8, "partly_crystallised": false, "strongest_bragg_peak_of_the_cations": 0.208, "barriers_ev": {"electrons": 2.462, "holes": 3.378}, "r2scan_gap_at_one_k_point_ev": 3.132, "largest_force_left_ev_angstrom": 0.081, "structure_from_learned_potential": {"lattice_angstrom": [[9.228, 5.328, 0.0], [-9.228, 5.328, 0.0], [0.0, 0.0, 47.294]], "sites_fractional": [["Si", 0.0009, 0.5047, 0.579], ["Si", 0.1694, 0.8362, 0.5774], ["Si", 0.0028, 0.0069, 0.579], ["Si", 0.166, 0.3341, 0.5785], ["Si", 0.3293, 0.6629, 0.5791], ["Si", 0.3352, 0.1637, 0.5801], ["Si", 0.4948, 0.5017, 0.5809], ["Si", 0.669, 0.8369, 0.5783], ["Si", 0.4993, 0.0001, 0.5792], ["Si", 0.6765, 0.3432, 0.5824], ["Si", 0.8387, 0.6789, 0.579], ["Si", 0.838, 0.17, 0.5791], ["C", 0.1672, 0.6681, 0.5657], ["C", 0.3363, 0.0019, 0.5645], ["C", 0.1713, 0.1697, 0.566], ["C", 0.332, 0.4994, 0.5655], ["C", 0.499, 0.8328, 0.5666], ["C", 0.5034, 0.3362, 0.5692], ["C", 0.6654, 0.6669, 0.5668], ["C", 0.8349, 0.0026, 0.5652], ["C", 0.669, 0.1708, 0.5682], ["C", 0.8353, 0.5076, 0.5665], ["C", 0.0042, 0.8407, 0.5655], ["C", 0.0012, 0.3375, 0.5655], ["Si", 0.1667, 0.6665, 0.5259], ["Si", 0.3338, 0.0005, 0.5256], ["Si", 0.1677, 0.167, 0.5262], ["Si", 0.333, 0.4996, 0.526], ["Si", 0.4995, 0.8331, 0.5263], ["Si", 0.5009, 0.3339, 0.5274], ["Si", 0.666, 0.6661, 0.5264], ["Si", 0.8337, 0.0005, 0.5258], ["Si", 0.667, 0.1678, 0.527], ["Si", 0.8332, 0.5011, 0.5264], ["Si", 0.0007, 0.8348, 0.5258], ["Si", 0.0002, 0.3341, 0.526], ["C", 0.1667, 0.5, 0.513], ["C", 0.3333, 0.8333, 0.513], ["C", 0.1667, 1.0, 0.513], ["C", 0.3333, 0.3333, 0.513], ["C", 0.5, 0.6667, 0.513], ["C", 0.5, 0.1667, 0.513], ["C", 0.6667, 0.5, 0.513], ["C", 0.8333, 0.8333, 0.513], ["C", 0.6667, 1.0, 0.513], ["C", 0.8333, 0.3333, 0.513], ["C", 0.0, 0.6667, 0.513], ["C", 0.0, 0.1667, 0.513], ["Si", 0.1667, 0.5, 0.473], ["Si", 0.3333, 0.8333, 0.473], ["Si", 0.1667, 1.0, 0.473], ["Si", 0.3333, 0.3333, 0.473], ["Si", 0.5, 0.6667, 0.473], ["Si", 0.5, 0.1667, 0.473], ["Si", 0.6667, 0.5, 0.473], ["Si", 0.8333, 0.8333, 0.473], ["Si", 0.6667, 1.0, 0.473], ["Si", 0.8333, 0.3333, 0.473], ["Si", 0.0, 0.6667, 0.473], ["Si", 0.0, 0.1667, 0.473], ["C", 0.1667, 0.6667, 0.4596], ["C", 0.3333, 0.0, 0.4596], ["C", 0.1667, 0.1667, 0.4596], ["C", 0.3333, 0.5, 0.4596], ["C", 0.5, 0.8333, 0.4596], ["C", 0.5, 0.3333, 0.4596], ["C", 0.6667, 0.6667, 0.4596], ["C", 0.8333, 0.0, 0.4596], ["C", 0.6667, 0.1667, 0.4596], ["C", 0.8333, 0.5, 0.4596], ["C", 0.0, 0.8333, 0.4596], ["C", 0.0, 0.3333, 0.4596], ["Si", 0.1667, 0.6667, 0.4197], ["Si", 0.3333, 0.0, 0.4197], ["Si", 0.1667, 0.1667, 0.4197], ["Si", 0.3333, 0.5, 0.4197], ["Si", 0.5, 0.8333, 0.4197], ["Si", 0.5, 0.3333, 0.4197], ["Si", 0.6667, 0.6667, 0.4197], ["Si", 0.8333, 0.0, 0.4197], ["Si", 0.6667, 0.1667, 0.4197], ["Si", 0.8333, 0.5, 0.4197], ["Si", 0.0, 0.8333, 0.4197], ["Si", 0.0, 0.3333, 0.4197], ["C", 1.0, 0.5, 0.4065], ["C", 0.1667, 0.8333, 0.4065], ["C", 0.0, 0.0, 0.4065], ["C", 0.1667, 0.3333, 0.4065], ["C", 0.3333, 0.6667, 0.4065], ["C", 0.3333, 0.1667, 0.4065], ["C", 0.5, 0.5, 0.4065], ["C", 0.6667, 0.8333, 0.4065], ["C", 0.5, 1.0, 0.4065], ["C", 0.6667, 0.3333, 0.4065], ["C", 0.8333, 0.6667, 0.4065], ["C", 0.8333, 0.1667, 0.4065], ["Si", 1.0, 0.5, 0.3665], ["Si", 0.1667, 0.8333, 0.3665], ["Si", 0.0, 0.0, 0.3665], ["Si", 0.1667, 0.3333, 0.3665], ["Si", 0.3333, 0.6667, 0.3665], ["Si", 0.3333, 0.1667, 0.3665], ["Si", 0.5, 0.5, 0.3665], ["Si", 0.6667, 0.8333, 0.3665], ["Si", 0.5, 1.0, 0.3665], ["Si", 0.6667, 0.3333, 0.3665], ["Si", 0.8333, 0.6667, 0.3665], ["Si", 0.8333, 0.1667, 0.3665], ["C", 0.1667, 0.6667, 0.3532], ["C", 0.3333, 0.0, 0.3532], ["C", 0.1667, 0.1667, 0.3532], ["C", 0.3333, 0.5, 0.3532], ["C", 0.5, 0.8333, 0.3532], ["C", 0.5, 0.3333, 0.3532], ["C", 0.6667, 0.6667, 0.3532], ["C", 0.8333, 0.0, 0.3532], ["C", 0.6667, 0.1667, 0.3532], ["C", 0.8333, 0.5, 0.3532], ["C", 0.0, 0.8333, 0.3532], ["C", 0.0, 0.3333, 0.3532], ["H", 0.1667, 0.6667, 0.3305], ["H", 0.3333, 0.0, 0.3305], ["H", 0.1667, 0.1667, 0.3305], ["H", 0.3333, 0.5, 0.3305], ["H", 0.5, 0.8333, 0.3305], ["H", 0.5, 0.3333, 0.3305], ["H", 0.6667, 0.6667, 0.3305], ["H", 0.8333, 0.0, 0.3305], ["H", 0.6667, 0.1667, 0.3305], ["H", 0.8333, 0.5, 0.3305], ["H", 0.0, 0.8333, 0.3305], ["H", 0.0, 0.3333, 0.3305], ["Si", 0.0002, 0.5065, 0.9993], ["Si", 0.1661, 0.8375, 0.0009], ["Si", 0.0007, 0.0055, 0.0001], ["Si", 0.1635, 0.3365, 0.0006], ["Si", 0.3339, 0.6755, 0.9994], ["Si", 0.3278, 0.1716, 0.0018], ["Si", 0.4979, 0.5023, 0.9983], ["Si", 0.6748, 0.8428, 0.9982], ["Si", 0.4983, 0.0046, 0.0016], ["Si", 0.6591, 0.3315, 0.0007], ["Si", 0.8315, 0.6601, 0.9965], ["Si", 0.8226, 0.1642, 0.0008], ["C", 0.1665, 0.6706, 0.0137], ["C", 0.3308, 0.0051, 0.014], ["C", 0.1636, 0.1701, 0.0147], ["C", 0.332, 0.5058, 0.0118], ["C", 0.5041, 0.8379, 0.0128], ["C", 0.4952, 0.3364, 0.0141], ["C", 0.6684, 0.67, 0.0103], ["C", 0.8356, 0.0044, 0.0138], ["C", 0.6618, 0.1688, 0.0148], ["C", 0.8307, 0.4992, 0.0127], ["C", 0.9955, 0.8329, 0.0112], ["C", 0.9953, 0.3356, 0.0119], ["Si", 0.1666, 0.6671, 0.0534], ["Si", 0.3331, 0.0011, 0.0538], ["Si", 0.1662, 0.1672, 0.054], ["Si", 0.3335, 0.5014, 0.0526], ["Si", 0.5012, 0.8338, 0.0529], ["Si", 0.4991, 0.3339, 0.0535], ["Si", 0.6674, 0.6673, 0.0519], ["Si", 0.8337, 0.0005, 0.0534], ["Si", 0.6658, 0.167, 0.0539], ["Si", 0.833, 0.5002, 0.0528], ["Si", 0.9984, 0.8325, 0.0525], ["Si", 0.999, 0.3339, 0.0528], ["C", 0.1667, 0.5, 0.0664], ["C", 0.3333, 0.8333, 0.0664], ["C", 0.1667, 1.0, 0.0664], ["C", 0.3333, 0.3333, 0.0664], ["C", 0.5, 0.6667, 0.0664], ["C", 0.5, 0.1667, 0.0664], ["C", 0.6667, 0.5, 0.0664], ["C", 0.8333, 0.8333, 0.0664], ["C", 0.6667, 1.0, 0.0664], ["C", 0.8333, 0.3333, 0.0664], ["C", 0.0, 0.6667, 0.0664], ["C", 0.0, 0.1667, 0.0664], ["Si", 0.1667, 0.5, 0.1065], ["Si", 0.3333, 0.8333, 0.1065], ["Si", 0.1667, 1.0, 0.1065], ["Si", 0.3333, 0.3333, 0.1065], ["Si", 0.5, 0.6667, 0.1065], ["Si", 0.5, 0.1667, 0.1065], ["Si", 0.6667, 0.5, 0.1065], ["Si", 0.8333, 0.8333, 0.1065], ["Si", 0.6667, 1.0, 0.1065], ["Si", 0.8333, 0.3333, 0.1065], ["Si", 0.0, 0.6667, 0.1065], ["Si", 0.0, 0.1667, 0.1065], ["C", 0.1667, 0.6667, 0.1198], ["C", 0.3333, 0.0, 0.1198], ["C", 0.1667, 0.1667, 0.1198], ["C", 0.3333, 0.5, 0.1198], ["C", 0.5, 0.8333, 0.1198], ["C", 0.5, 0.3333, 0.1198], ["C", 0.6667, 0.6667, 0.1198], ["C", 0.8333, 0.0, 0.1198], ["C", 0.6667, 0.1667, 0.1198], ["C", 0.8333, 0.5, 0.1198], ["C", 0.0, 0.8333, 0.1198], ["C", 0.0, 0.3333, 0.1198], ["Si", 0.1667, 0.6667, 0.1597], ["Si", 0.3333, 0.0, 0.1597], ["Si", 0.1667, 0.1667, 0.1597], ["Si", 0.3333, 0.5, 0.1597], ["Si", 0.5, 0.8333, 0.1597], ["Si", 0.5, 0.3333, 0.1597], ["Si", 0.6667, 0.6667, 0.1597], ["Si", 0.8333, 0.0, 0.1597], ["Si", 0.6667, 0.1667, 0.1597], ["Si", 0.8333, 0.5, 0.1597], ["Si", 0.0, 0.8333, 0.1597], ["Si", 0.0, 0.3333, 0.1597], ["C", 1.0, 0.5, 0.1729], ["C", 0.1667, 0.8333, 0.1729], ["C", 0.0, 0.0, 0.1729], ["C", 0.1667, 0.3333, 0.1729], ["C", 0.3333, 0.6667, 0.1729], ["C", 0.3333, 0.1667, 0.1729], ["C", 0.5, 0.5, 0.1729], ["C", 0.6667, 0.8333, 0.1729], ["C", 0.5, 1.0, 0.1729], ["C", 0.6667, 0.3333, 0.1729], ["C", 0.8333, 0.6667, 0.1729], ["C", 0.8333, 0.1667, 0.1729], ["Si", 1.0, 0.5, 0.213], ["Si", 0.1667, 0.8333, 0.213], ["Si", 0.0, 0.0, 0.213], ["Si", 0.1667, 0.3333, 0.213], ["Si", 0.3333, 0.6667, 0.213], ["Si", 0.3333, 0.1667, 0.213], ["Si", 0.5, 0.5, 0.213], ["Si", 0.6667, 0.8333, 0.213], ["Si", 0.5, 1.0, 0.213], ["Si", 0.6667, 0.3333, 0.213], ["Si", 0.8333, 0.6667, 0.213], ["Si", 0.8333, 0.1667, 0.213], ["C", 0.1667, 0.6667, 0.2263], ["C", 0.3333, 0.0, 0.2263], ["C", 0.1667, 0.1667, 0.2263], ["C", 0.3333, 0.5, 0.2263], ["C", 0.5, 0.8333, 0.2263], ["C", 0.5, 0.3333, 0.2263], ["C", 0.6667, 0.6667, 0.2263], ["C", 0.8333, 0.0, 0.2263], ["C", 0.6667, 0.1667, 0.2263], ["C", 0.8333, 0.5, 0.2263], ["C", 0.0, 0.8333, 0.2263], ["C", 0.0, 0.3333, 0.2263], ["H", 0.1667, 0.6667, 0.2489], ["H", 0.3333, 0.0, 0.2489], ["H", 0.1667, 0.1667, 0.2489], ["H", 0.3333, 0.5, 0.2489], ["H", 0.5, 0.8333, 0.2489], ["H", 0.5, 0.3333, 0.2489], ["H", 0.6667, 0.6667, 0.2489], ["H", 0.8333, 0.0, 0.2489], ["H", 0.6667, 0.1667, 0.2489], ["H", 0.8333, 0.5, 0.2489], ["H", 0.0, 0.8333, 0.2489], ["H", 0.0, 0.3333, 0.2489], ["O", 0.3558, 0.2465, 0.7264], ["O", 0.5285, 0.201, 0.6897], ["O", 0.5783, 0.4489, 0.7501], ["O", 0.3112, 0.6344, 0.6133], ["Si", 0.8976, 0.7479, 0.6458], ["O", 0.0118, 0.6937, 0.9173], ["O", 0.1782, 0.3596, 0.8197], ["O", 0.1104, 0.0185, 0.7585], ["Al", 0.7473, 0.5231, 0.7308], ["O", 0.3333, 0.1308, 0.6145], ["O", 0.0409, 0.3904, 0.9013], ["O", 0.5889, 0.712, 0.7039], ["O", 0.7082, 0.875, 0.964], ["O", 0.3447, 0.9748, 0.7541], ["Si", 0.4543, 0.2868, 0.8834], ["Si", 0.585, 0.6748, 0.8172], ["Si", 0.6863, 0.9381, 0.7784], ["Si", 0.6565, 0.8326, 0.6457], ["Si", 0.1556, 0.1799, 0.9513], ["Si", 0.9861, 0.7866, 0.8916], ["Si", 0.4009, 0.3923, 0.7445], ["O", 0.495, 0.1795, 0.8676], ["Si", 0.6509, 0.1934, 0.7086], ["O", 0.3079, 0.9507, 0.6595], ["Si", 0.1898, 0.9751, 0.6773], ["O", 0.4747, 0.9881, 0.6138], ["O", 0.3326, 0.7063, 0.965], ["O", 0.058, 0.9611, 0.8937], ["O", 0.8101, 0.7049, 0.8898], ["O", 0.6299, 0.5674, 0.8027], ["O", 0.7284, 0.1048, 0.7826], ["O", 0.7044, 0.3263, 0.7985], ["O", 0.3336, 0.8723, 0.92], ["Si", 0.3739, 0.5595, 0.6351], ["O", 0.7554, 0.2334, 0.8806], ["Si", 0.4387, 0.9024, 0.7415], ["O", 0.0727, 0.5454, 0.8543], ["O", 0.833, 0.4112, 0.9239], ["O", 0.4622, 0.2785, 0.9167], ["Si", 0.7576, 0.7797, 0.6997], ["O", 0.4947, 0.483, 0.9644], ["O", 0.8886, 0.3728, 0.6614], ["Al", 0.9232, 0.3877, 0.6974], ["O", 0.8288, 0.9493, 0.7627], ["O", 0.3119, 0.1871, 0.9652], ["Si", 0.7211, 0.0084, 0.9431], ["O", 0.5173, 0.9508, 0.8753], ["O", 0.0869, 0.762, 0.7559], ["O", 0.4667, 0.5048, 0.6152], ["O", 0.4115, 0.6015, 0.8126], ["O", 0.0038, 0.0329, 0.6134], ["O", 0.7577, 0.3724, 0.7175], ["O", 0.0542, 0.7707, 0.8619], ["Si", 0.4127, 0.2596, 0.6933], ["Si", 0.0287, 0.2143, 0.8277], ["O", 0.839, 0.6331, 0.9617], ["Si", 0.2802, 0.4701, 0.795], ["O", 0.532, 0.8598, 0.7625], ["O", 0.6443, 0.6905, 0.8493], ["O", 0.8122, 0.5513, 0.8472], ["Al", 0.2289, 0.5699, 0.7362], ["Si", 0.4465, 0.8422, 0.9014], ["O", 0.7651, 0.77, 0.6604], ["O", 0.5666, 0.0437, 0.725], ["O", 0.4762, 0.9916, 0.967], ["O", 0.3307, 0.7534, 0.7259], ["Al", 0.4369, 0.5537, 0.6901], ["O", 0.8584, 0.7232, 0.6125], ["O", 0.9939, 0.5111, 0.6133], ["O", 0.0388, 0.8815, 0.6598], ["Si", 0.973, 0.975, 0.7797], ["O", 0.2881, 0.2268, 0.8732], ["Si", 0.9726, 0.6987, 0.7813], ["O", 0.1434, 0.1951, 0.9181], ["Si", 0.7445, 0.2073, 0.809], ["Al", 0.4964, 0.3323, 0.9504], ["O", 0.0084, 0.0884, 0.8053], ["Si", 0.6041, 0.1186, 0.8652], ["Si", 0.0065, 0.1772, 0.6277], ["O", 0.9352, 0.819, 0.7929], ["O", 0.695, 0.977, 0.6611], ["Si", 0.8628, 0.4556, 0.6365], ["O", 0.8327, 0.1325, 0.9203], ["O", 0.8643, 0.1766, 0.6132], ["O", 0.6291, 0.1048, 0.8323], ["O", 0.6319, 0.3157, 0.9671], ["O", 0.2645, 0.151, 0.6762], ["O", 0.2948, 0.4759, 0.6634], ["O", 0.7123, 0.3684, 0.617], ["Si", 0.3313, 0.8521, 0.9535], ["O", 0.1502, 0.3184, 0.6134], ["O", 0.2099, 0.5287, 0.7724], ["Si", 0.9883, 0.6235, 0.8427], ["O", 0.3526, 0.4942, 0.7259], ["O", 0.0173, 0.6419, 0.8088], ["O", 0.6627, 0.8411, 0.8062], ["O", 0.3388, 0.3769, 0.7761], ["O", 0.7753, 0.1353, 0.9679], ["O", 0.1839, 0.8463, 0.6117], ["Si", 0.919, 0.5656, 0.9413], ["Si", 0.3283, 0.9817, 0.6262], ["O", 0.8169, 0.6778, 0.7111], ["O", 0.0109, 0.5295, 0.9647], ["O", 0.1592, 0.3193, 0.966], ["O", 0.6779, 0.8446, 0.6124], ["O", 0.8732, 0.5925, 0.6545], ["O", 0.032, 0.1588, 0.8606], ["O", 0.5645, 0.452, 0.8743], ["O", 0.5837, 0.8958, 0.9232], ["O", 0.8025, 0.1917, 0.7007], ["O", 0.4994, 0.7004, 0.6529], ["Al", 0.8463, 0.0737, 0.6824], ["O", 0.8607, 0.9487, 0.7036], ["Si", 0.8679, 0.2927, 0.9073], ["Si", 0.1812, 0.9278, 0.7441], ["Si", 0.7071, 0.5977, 0.8647], ["O", 0.1702, 0.9255, 0.7098], ["O", 0.0256, 0.0315, 0.9653], ["O", 0.9031, 0.2567, 0.8231], ["Si", 0.1256, 0.1323, 0.8854], ["Al", 0.1624, 0.5467, 0.8842], ["O", 0.1872, 0.8475, 0.9664], ["Al", 0.6677, 0.4537, 0.7853], ["O", 0.5006, 0.4292, 0.6864], ["O", 0.8322, 0.5639, 0.7654], ["O", 0.0739, 0.4828, 0.7162], ["O", 0.9969, 0.1684, 0.6609], ["O", 0.3408, 0.6742, 0.8916]]}, "structure_after_r2scan": {"lattice_angstrom": [[9.228, 5.328, 0.0], [-9.228, 5.328, 0.0], [0.0, 0.0, 47.294]], "sites_fractional": [["Si", 0.0014, 0.5009, 0.5792], ["Si", 0.1696, 0.833, 0.5772], ["Si", 0.0037, 0.003, 0.5788], ["Si", 0.1675, 0.3309, 0.5788], ["Si", 0.329, 0.6587, 0.5794], ["Si", 0.3356, 0.1608, 0.5806], ["Si", 0.4978, 0.5013, 0.5809], ["Si", 0.672, 0.8349, 0.5781], ["Si", 0.5003, 0.9968, 0.5791], ["Si", 0.6768, 0.3382, 0.5825], ["Si", 0.8398, 0.6744, 0.5788], ["Si", 0.8399, 0.1669, 0.5795], ["C", 0.1674, 0.6651, 0.5658], ["C", 0.337, 0.9996, 0.5646], ["C", 0.1724, 0.1668, 0.5661], ["C", 0.3333, 0.4967, 0.5656], ["C", 0.5001, 0.8295, 0.567], ["C", 0.5042, 0.3339, 0.5698], ["C", 0.6676, 0.6652, 0.5666], ["C", 0.8363, 0.0008, 0.5651], ["C", 0.6702, 0.1674, 0.5683], ["C", 0.8357, 0.5036, 0.5666], ["C", 0.0045, 0.8372, 0.5654], ["C", 0.0025, 0.335, 0.5657], ["Si", 0.1667, 0.6659, 0.526], ["Si", 0.3339, 0.0002, 0.5257], ["Si", 0.1681, 0.1666, 0.5263], ["Si", 0.333, 0.499, 0.5261], ["Si", 0.4995, 0.8323, 0.5265], ["Si", 0.5009, 0.3334, 0.5275], ["Si", 0.6664, 0.6657, 0.5264], ["Si", 0.834, 0.0004, 0.5258], ["Si", 0.6674, 0.1671, 0.5271], ["Si", 0.8332, 0.5004, 0.5265], ["Si", 0.0007, 0.8344, 0.5258], ["Si", 0.0005, 0.3337, 0.5262], ["C", 0.1667, 0.5, 0.513], ["C", 0.3333, 0.8333, 0.513], ["C", 0.1667, 1.0, 0.513], ["C", 0.3333, 0.3333, 0.513], ["C", 0.5, 0.6667, 0.513], ["C", 0.5, 0.1667, 0.513], ["C", 0.6667, 0.5, 0.513], ["C", 0.8333, 0.8333, 0.513], ["C", 0.6667, 1.0, 0.513], ["C", 0.8333, 0.3333, 0.513], ["C", 0.0, 0.6667, 0.513], ["C", 0.0, 0.1667, 0.513], ["Si", 0.1667, 0.5, 0.473], ["Si", 0.3333, 0.8333, 0.473], ["Si", 0.1667, 1.0, 0.473], ["Si", 0.3333, 0.3333, 0.473], ["Si", 0.5, 0.6667, 0.473], ["Si", 0.5, 0.1667, 0.473], ["Si", 0.6667, 0.5, 0.473], ["Si", 0.8333, 0.8333, 0.473], ["Si", 0.6667, 1.0, 0.473], ["Si", 0.8333, 0.3333, 0.473], ["Si", 0.0, 0.6667, 0.473], ["Si", 0.0, 0.1667, 0.473], ["C", 0.1667, 0.6667, 0.4596], ["C", 0.3333, 0.0, 0.4596], ["C", 0.1667, 0.1667, 0.4596], ["C", 0.3333, 0.5, 0.4596], ["C", 0.5, 0.8333, 0.4596], ["C", 0.5, 0.3333, 0.4596], ["C", 0.6667, 0.6667, 0.4596], ["C", 0.8333, 0.0, 0.4596], ["C", 0.6667, 0.1667, 0.4596], ["C", 0.8333, 0.5, 0.4596], ["C", 0.0, 0.8333, 0.4596], ["C", 0.0, 0.3333, 0.4596], ["Si", 0.1667, 0.6667, 0.4197], ["Si", 0.3333, 0.0, 0.4197], ["Si", 0.1667, 0.1667, 0.4197], ["Si", 0.3333, 0.5, 0.4197], ["Si", 0.5, 0.8333, 0.4197], ["Si", 0.5, 0.3333, 0.4197], ["Si", 0.6667, 0.6667, 0.4197], ["Si", 0.8333, 0.0, 0.4197], ["Si", 0.6667, 0.1667, 0.4197], ["Si", 0.8333, 0.5, 0.4197], ["Si", 0.0, 0.8333, 0.4197], ["Si", 0.0, 0.3333, 0.4197], ["C", 1.0, 0.5, 0.4065], ["C", 0.1667, 0.8333, 0.4065], ["C", 0.0, 0.0, 0.4065], ["C", 0.1667, 0.3333, 0.4065], ["C", 0.3333, 0.6667, 0.4065], ["C", 0.3333, 0.1667, 0.4065], ["C", 0.5, 0.5, 0.4065], ["C", 0.6667, 0.8333, 0.4065], ["C", 0.5, 1.0, 0.4065], ["C", 0.6667, 0.3333, 0.4065], ["C", 0.8333, 0.6667, 0.4065], ["C", 0.8333, 0.1667, 0.4065], ["Si", 1.0, 0.5, 0.3665], ["Si", 0.1667, 0.8333, 0.3665], ["Si", 0.0, 0.0, 0.3665], ["Si", 0.1667, 0.3333, 0.3665], ["Si", 0.3333, 0.6667, 0.3665], ["Si", 0.3333, 0.1667, 0.3665], ["Si", 0.5, 0.5, 0.3665], ["Si", 0.6667, 0.8333, 0.3665], ["Si", 0.5, 1.0, 0.3665], ["Si", 0.6667, 0.3333, 0.3665], ["Si", 0.8333, 0.6667, 0.3665], ["Si", 0.8333, 0.1667, 0.3665], ["C", 0.1667, 0.6667, 0.3532], ["C", 0.3333, 0.0, 0.3532], ["C", 0.1667, 0.1667, 0.3532], ["C", 0.3333, 0.5, 0.3532], ["C", 0.5, 0.8333, 0.3532], ["C", 0.5, 0.3333, 0.3532], ["C", 0.6667, 0.6667, 0.3532], ["C", 0.8333, 0.0, 0.3532], ["C", 0.6667, 0.1667, 0.3532], ["C", 0.8333, 0.5, 0.3532], ["C", 0.0, 0.8333, 0.3532], ["C", 0.0, 0.3333, 0.3532], ["H", 0.1667, 0.6667, 0.3305], ["H", 0.3333, 0.0, 0.3305], ["H", 0.1667, 0.1667, 0.3305], ["H", 0.3333, 0.5, 0.3305], ["H", 0.5, 0.8333, 0.3305], ["H", 0.5, 0.3333, 0.3305], ["H", 0.6667, 0.6667, 0.3305], ["H", 0.8333, 0.0, 0.3305], ["H", 0.6667, 0.1667, 0.3305], ["H", 0.8333, 0.5, 0.3305], ["H", 0.0, 0.8333, 0.3305], ["H", 0.0, 0.3333, 0.3305], ["Si", 0.0002, 0.5011, 0.0001], ["Si", 0.1653, 0.8335, 0.0009], ["Si", 0.0002, 0.0013, 0.0004], ["Si", 0.1628, 0.3317, 0.0001], ["Si", 0.3333, 0.6715, 0.9995], ["Si", 0.3281, 0.1672, 0.0021], ["Si", 0.4975, 0.4977, 0.9981], ["Si", 0.6747, 0.8373, 0.9988], ["Si", 0.4975, 0.0009, 0.0015], ["Si", 0.6598, 0.3281, 0.001], ["Si", 0.8317, 0.655, 0.9964], ["Si", 0.821, 0.1594, 0.001], ["C", 0.166, 0.667, 0.0139], ["C", 0.3302, 0.0012, 0.0141], ["C", 0.1639, 0.1668, 0.0146], ["C", 0.3314, 0.5017, 0.0114], ["C", 0.5039, 0.8344, 0.0128], ["C", 0.4955, 0.3329, 0.0142], ["C", 0.668, 0.665, 0.0103], ["C", 0.8353, 0.0007, 0.014], ["C", 0.6613, 0.1654, 0.0149], ["C", 0.831, 0.4955, 0.0131], ["C", 0.995, 0.8291, 0.0112], ["C", 0.995, 0.3306, 0.0119], ["Si", 0.1665, 0.6666, 0.0533], ["Si", 0.3329, 0.0006, 0.0537], ["Si", 0.1661, 0.1667, 0.0539], ["Si", 0.3332, 0.5006, 0.0525], ["Si", 0.5013, 0.8333, 0.0529], ["Si", 0.499, 0.3332, 0.0535], ["Si", 0.6673, 0.6662, 0.0519], ["Si", 0.8338, 0.0, 0.0534], ["Si", 0.6654, 0.1664, 0.0539], ["Si", 0.8328, 0.4994, 0.0529], ["Si", 0.9982, 0.8317, 0.0525], ["Si", 0.9988, 0.3326, 0.0528], ["C", 0.1667, 0.5, 0.0664], ["C", 0.3333, 0.8333, 0.0664], ["C", 0.1667, 1.0, 0.0664], ["C", 0.3333, 0.3333, 0.0664], ["C", 0.5, 0.6667, 0.0664], ["C", 0.5, 0.1667, 0.0664], ["C", 0.6667, 0.5, 0.0664], ["C", 0.8333, 0.8333, 0.0664], ["C", 0.6667, 1.0, 0.0664], ["C", 0.8333, 0.3333, 0.0664], ["C", 0.0, 0.6667, 0.0664], ["C", 0.0, 0.1667, 0.0664], ["Si", 0.1667, 0.5, 0.1065], ["Si", 0.3333, 0.8333, 0.1065], ["Si", 0.1667, 1.0, 0.1065], ["Si", 0.3333, 0.3333, 0.1065], ["Si", 0.5, 0.6667, 0.1065], ["Si", 0.5, 0.1667, 0.1065], ["Si", 0.6667, 0.5, 0.1065], ["Si", 0.8333, 0.8333, 0.1065], ["Si", 0.6667, 1.0, 0.1065], ["Si", 0.8333, 0.3333, 0.1065], ["Si", 0.0, 0.6667, 0.1065], ["Si", 0.0, 0.1667, 0.1065], ["C", 0.1667, 0.6667, 0.1198], ["C", 0.3333, 0.0, 0.1198], ["C", 0.1667, 0.1667, 0.1198], ["C", 0.3333, 0.5, 0.1198], ["C", 0.5, 0.8333, 0.1198], ["C", 0.5, 0.3333, 0.1198], ["C", 0.6667, 0.6667, 0.1198], ["C", 0.8333, 0.0, 0.1198], ["C", 0.6667, 0.1667, 0.1198], ["C", 0.8333, 0.5, 0.1198], ["C", 0.0, 0.8333, 0.1198], ["C", 0.0, 0.3333, 0.1198], ["Si", 0.1667, 0.6667, 0.1597], ["Si", 0.3333, 0.0, 0.1597], ["Si", 0.1667, 0.1667, 0.1597], ["Si", 0.3333, 0.5, 0.1597], ["Si", 0.5, 0.8333, 0.1597], ["Si", 0.5, 0.3333, 0.1597], ["Si", 0.6667, 0.6667, 0.1597], ["Si", 0.8333, 0.0, 0.1597], ["Si", 0.6667, 0.1667, 0.1597], ["Si", 0.8333, 0.5, 0.1597], ["Si", 0.0, 0.8333, 0.1597], ["Si", 0.0, 0.3333, 0.1597], ["C", 1.0, 0.5, 0.1729], ["C", 0.1667, 0.8333, 0.1729], ["C", 0.0, 0.0, 0.1729], ["C", 0.1667, 0.3333, 0.1729], ["C", 0.3333, 0.6667, 0.1729], ["C", 0.3333, 0.1667, 0.1729], ["C", 0.5, 0.5, 0.1729], ["C", 0.6667, 0.8333, 0.1729], ["C", 0.5, 1.0, 0.1729], ["C", 0.6667, 0.3333, 0.1729], ["C", 0.8333, 0.6667, 0.1729], ["C", 0.8333, 0.1667, 0.1729], ["Si", 1.0, 0.5, 0.213], ["Si", 0.1667, 0.8333, 0.213], ["Si", 0.0, 0.0, 0.213], ["Si", 0.1667, 0.3333, 0.213], ["Si", 0.3333, 0.6667, 0.213], ["Si", 0.3333, 0.1667, 0.213], ["Si", 0.5, 0.5, 0.213], ["Si", 0.6667, 0.8333, 0.213], ["Si", 0.5, 1.0, 0.213], ["Si", 0.6667, 0.3333, 0.213], ["Si", 0.8333, 0.6667, 0.213], ["Si", 0.8333, 0.1667, 0.213], ["C", 0.1667, 0.6667, 0.2263], ["C", 0.3333, 0.0, 0.2263], ["C", 0.1667, 0.1667, 0.2263], ["C", 0.3333, 0.5, 0.2263], ["C", 0.5, 0.8333, 0.2263], ["C", 0.5, 0.3333, 0.2263], ["C", 0.6667, 0.6667, 0.2263], ["C", 0.8333, 0.0, 0.2263], ["C", 0.6667, 0.1667, 0.2263], ["C", 0.8333, 0.5, 0.2263], ["C", 0.0, 0.8333, 0.2263], ["C", 0.0, 0.3333, 0.2263], ["H", 0.1667, 0.6667, 0.2489], ["H", 0.3333, 0.0, 0.2489], ["H", 0.1667, 0.1667, 0.2489], ["H", 0.3333, 0.5, 0.2489], ["H", 0.5, 0.8333, 0.2489], ["H", 0.5, 0.3333, 0.2489], ["H", 0.6667, 0.6667, 0.2489], ["H", 0.8333, 0.0, 0.2489], ["H", 0.6667, 0.1667, 0.2489], ["H", 0.8333, 0.5, 0.2489], ["H", 0.0, 0.8333, 0.2489], ["H", 0.0, 0.3333, 0.2489], ["O", 0.3661, 0.213, 0.7295], ["O", 0.5324, 0.167, 0.6917], ["O", 0.588, 0.4234, 0.7512], ["O", 0.3042, 0.6227, 0.6133], ["Si", 0.8958, 0.7303, 0.6458], ["O", 0.0144, 0.6737, 0.918], ["O", 0.1948, 0.3394, 0.8218], ["O", 0.1279, 0.9916, 0.7592], ["Al", 0.7537, 0.4994, 0.731], ["O", 0.3333, 0.1252, 0.615], ["O", 0.0509, 0.3741, 0.9035], ["O", 0.5845, 0.6809, 0.7019], ["O", 0.7128, 0.8642, 0.9646], ["O", 0.3611, 0.9463, 0.7537], ["Si", 0.4567, 0.262, 0.8836], ["Si", 0.6025, 0.6553, 0.8174], ["Si", 0.7035, 0.9164, 0.7785], ["Si", 0.6626, 0.8306, 0.6449], ["Si", 0.1567, 0.1709, 0.9516], ["Si", 0.9782, 0.7603, 0.893], ["Si", 0.4098, 0.3608, 0.7467], ["O", 0.5161, 0.1694, 0.8681], ["Si", 0.6623, 0.1665, 0.7094], ["O", 0.3084, 0.9334, 0.6591], ["Si", 0.1894, 0.9462, 0.6787], ["O", 0.4754, 0.9835, 0.6137], ["O", 0.3323, 0.7019, 0.9651], ["O", 0.0422, 0.9333, 0.8957], ["O", 0.8012, 0.6671, 0.8925], ["O", 0.6493, 0.5492, 0.803], ["O", 0.7366, 0.08, 0.7828], ["O", 0.7187, 0.304, 0.7988], ["O", 0.3353, 0.8635, 0.9198], ["Si", 0.3853, 0.5674, 0.6353], ["O", 0.7683, 0.2099, 0.882], ["Si", 0.4545, 0.8723, 0.7414], ["O", 0.0782, 0.5302, 0.8572], ["O", 0.8375, 0.3927, 0.9246], ["O", 0.4713, 0.2681, 0.9169], ["Si", 0.7543, 0.7527, 0.6984], ["O", 0.4943, 0.4757, 0.9643], ["O", 0.892, 0.3601, 0.6619], ["Al", 0.9321, 0.3682, 0.6976], ["O", 0.8496, 0.9332, 0.7634], ["O", 0.3131, 0.1808, 0.9654], ["Si", 0.7269, 0.9973, 0.9441], ["O", 0.5215, 0.932, 0.8755], ["O", 0.1041, 0.7349, 0.7584], ["O", 0.4779, 0.5133, 0.6153], ["O", 0.4287, 0.5802, 0.813], ["O", 0.0066, 0.0255, 0.6133], ["O", 0.7641, 0.3475, 0.7182], ["O", 0.0435, 0.7488, 0.8625], ["Si", 0.4169, 0.2246, 0.696], ["Si", 0.0436, 0.1923, 0.8283], ["O", 0.8401, 0.6218, 0.9618], ["Si", 0.2948, 0.4459, 0.7966], ["O", 0.5501, 0.8317, 0.7623], ["O", 0.6611, 0.6735, 0.8495], ["O", 0.8093, 0.5163, 0.85], ["Al", 0.2364, 0.54, 0.7377], ["Si", 0.4499, 0.8306, 0.9026], ["O", 0.761, 0.7521, 0.6597], ["O", 0.5836, 0.0128, 0.7248], ["O", 0.4721, 0.9869, 0.967], ["O", 0.3432, 0.7214, 0.7269], ["Al", 0.4359, 0.514, 0.6922], ["O", 0.8625, 0.7122, 0.6126], ["O", 0.9931, 0.5024, 0.6136], ["O", 0.036, 0.8588, 0.6616], ["Si", 0.9917, 0.9541, 0.7804], ["O", 0.2878, 0.1795, 0.8738], ["Si", 0.9819, 0.673, 0.7825], ["O", 0.1519, 0.1784, 0.9181], ["Si", 0.7587, 0.1847, 0.8092], ["Al", 0.4976, 0.3255, 0.9506], ["O", 0.0305, 0.0692, 0.8059], ["Si", 0.618, 0.1002, 0.8659], ["Si", 0.0111, 0.1697, 0.6277], ["O", 0.9493, 0.797, 0.7935], ["O", 0.7133, 0.9746, 0.6613], ["Si", 0.8619, 0.4401, 0.6367], ["O", 0.8487, 0.1181, 0.9224], ["O", 0.8693, 0.1713, 0.6137], ["O", 0.6471, 0.0855, 0.8333], ["O", 0.6346, 0.3127, 0.9674], ["O", 0.2637, 0.122, 0.68], ["O", 0.3171, 0.4743, 0.6635], ["O", 0.7123, 0.3555, 0.6172], ["Si", 0.3297, 0.8463, 0.9535], ["O", 0.1531, 0.3117, 0.6136], ["O", 0.2209, 0.4999, 0.7738], ["Si", 0.9857, 0.5977, 0.8448], ["O", 0.3571, 0.4585, 0.7277], ["O", 0.0124, 0.6094, 0.8108], ["O", 0.6812, 0.8216, 0.8065], ["O", 0.351, 0.3487, 0.7783], ["O", 0.767, 0.1226, 0.9684], ["O", 0.1837, 0.8417, 0.6116], ["Si", 0.9176, 0.5482, 0.9421], ["Si", 0.3285, 0.975, 0.626], ["O", 0.813, 0.6511, 0.7107], ["O", 0.0113, 0.5172, 0.9655], ["O", 0.1577, 0.3104, 0.9655], ["O", 0.6939, 0.845, 0.612], ["O", 0.8666, 0.5739, 0.6548], ["O", 0.0388, 0.1369, 0.8612], ["O", 0.5496, 0.4275, 0.8725], ["O", 0.5871, 0.8925, 0.9245], ["O", 0.8181, 0.1739, 0.7016], ["O", 0.4979, 0.7202, 0.6502], ["Al", 0.8625, 0.0569, 0.683], ["O", 0.8589, 0.9209, 0.7038], ["Si", 0.878, 0.2757, 0.909], ["Si", 0.1954, 0.8977, 0.745], ["Si", 0.7044, 0.5677, 0.866], ["O", 0.1759, 0.8878, 0.7107], ["O", 0.0251, 0.0248, 0.9656], ["O", 0.9193, 0.2348, 0.8221], ["Si", 0.1258, 0.1043, 0.8865], ["Al", 0.17, 0.5312, 0.8866], ["O", 0.1855, 0.8413, 0.9663], ["Al", 0.6816, 0.4311, 0.7858], ["O", 0.5015, 0.3933, 0.6887], ["O", 0.8433, 0.5428, 0.7652], ["O", 0.0831, 0.4556, 0.717], ["O", 0.0096, 0.1595, 0.6611], ["O", 0.3471, 0.6604, 0.8941]]}, "definitions": "The barrier for holes is the channel's valence edge less the insulator's, and that for electrons is the insulator's conduction edge less the channel's. By our own rule, the glass's valence edge passes over one filled level for every 20 anions, which in oxides usually puts it 0.2 to 0.7 eV under the highest, and with nitrogen can put it further. Its conduction edge passes over up to as many empty levels that are spread over fewer than ten atoms.", "run_times": ["r²SCAN and HSE06 on the channel's crystal (8 atoms): 8 s on 16 vCPUs (Intel Xeon).", "melt, quench and vibrations of the glass with PET-MAD, 6 runs (116 atoms): 2,184 to 2,346 s each on 4 vCPUs (AMD EPYC).", "r²SCAN relaxation of the glass in the DFT code, 6 runs (116 atoms): 107 to 225 s each on 16 vCPUs (AMD EPYC, Intel Xeon).", "levels of the glass in the DFT code, once with HSE06 and twice with dielectric-dependent PBE0, 6 runs (116 atoms): 189 to 423 s each on 16 vCPUs (AMD EPYC).", "melt and quench of the insulator on the channel with PET-MAD, 10 runs (296 atoms): 712 to 4,034 s each on 16 vCPUs (AMD EPYC, Intel Xeon).", "r²SCAN relaxation of the stack in the DFT code, 10 runs (392 atoms): 170 to 347 s each on 16 vCPUs (AMD EPYC, Intel Xeon)."]}